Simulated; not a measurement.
{"formula": "C32H26N2O4", "space_group": "P-1", "property": "orbital make-up of the electronic states", "method": {"name": "r²SCAN+rVV10, with Löwdin's projections of the states", "program": "our DFT code", "known_error": "In our tests on 61 crystals, our DFT code and VASP agreed within 0.05 eV on a centre and 1 point on a share nine times in ten, but another choice of orbitals often changes a share by 10 to 60% of itself, and typically moves a centre by 0.1 eV, or by 0.3 for an early metal's d and 0.7 for a metal's p."}, "notes": ["Our DFT code projects the states on free atoms' orbitals, made orthogonal by Löwdin's method, and our own script averages over energy, so counts and shares are approximate.", "A shell's centre is the mean energy of the middle 80% of its filled states, over all its element's atoms, and its marks are the means around their 10% and 90% points. Its count includes its share of the bonds, so a formally empty shell has one too.", "Energies are from the valence-band top, and states are counted down to −12 eV. A shell may have gaps between its marks, so its centre is a mean and needn't be a level. Weight in a distant band can pull a mark far out, and the centre too.", "The shares of the highest filled and the lowest empty state are means over any states that are degenerate with them. Those within 0.3 eV can differ, since a flatter band nearby can outweigh that state.", "The rest of the states lies in shells that aren't named, such as most elements' outer s, or in no orbital, as between the atoms."], "caution": "Some of these results are doubtful; see the notes after them.", "values": {"filled_shells": {"C 2p": {"electrons_per_atom": 2.7, "centre_eV": -5.34, "lower_mark_eV": -9.6, "upper_mark_eV": -2.1}, "H 1s": {"electrons_per_atom": 0.7, "centre_eV": -5.46, "lower_mark_eV": -10.2, "upper_mark_eV": -2.7}, "O 2p": {"electrons_per_atom": 4.6, "centre_eV": -3.65, "lower_mark_eV": -6.9, "upper_mark_eV": -1.3}, "N 2p": {"electrons_per_atom": 3.2, "centre_eV": -5.71, "lower_mark_eV": -11.3, "upper_mark_eV": -1.5}}, "shares_within_0.3_eV_of_the_valence_band_top_percent": {"C 2p": 86, "O 2p": 14, "the rest": 1}, "shares_within_0.3_eV_of_the_conduction_band_bottom_percent": {"C 2p": 83, "O 2p": 15, "the rest": 2}, "shares_of_the_highest_filled_state_percent": {"C 2p": 86, "O 2p": 14, "the rest": 1}, "shares_of_the_lowest_empty_state_percent": {"C 2p": 84, "O 2p": 13, "the rest": 2}}, "structure": {"cell": {"a": 4.524, "b": 8.837, "c": 14.185, "alpha": 76.12, "beta": 87, "gamma": 82.92}, "sites": [["C", "2i", 0.0277, 0.0321, 0.0937], ["C", "2i", 0.0618, 0.0605, 0.1848], ["C", "2i", 0.0713, 0.539, 0.3346], ["C", "2i", 0.0775, 0.5878, 0.593], ["C", "2i", 0.1439, 0.722, 0.6358], ["C", "2i", 0.149, 0.4005, 0.8279], ["C", "2i", 0.1942, 0.8738, 0.9734], ["C", "2i", 0.216, 0.9082, 0.0657], ["C", "2i", 0.2726, 0.9701, 0.2489], ["C", "2i", 0.2909, 0.8474, 0.5622], ["C", "2i", 0.3208, 0.2442, 0.7082], ["C", "2i", 0.3744, 0.305, 0.8951], ["C", "2i", 0.3879, 0.752, 0.9503], ["C", "2i", 0.3976, 0.3352, 0.9854], ["C", "2i", 0.4329, 0.8168, 0.1315], ["C", "2i", 0.4578, 0.8491, 0.223], ["H", "2i", 0.0671, 0.2275, 0.3368], ["H", "2i", 0.0699, 0.365, 0.4686], ["H", "2i", 0.0765, 0.8449, 0.793], ["H", "2i", 0.1561, 0.6187, 0.3718], ["H", "2i", 0.1614, 0.8859, 0.4961], ["H", "2i", 0.2521, 0.4869, 0.2945], ["H", "2i", 0.2823, 0.5341, 0.5636], ["H", "2i", 0.2458, 0.4262, 0.007], ["H", "2i", 0.2944, 0.9921, 0.32], ["H", "2i", 0.2854, 0.6764, 0.6992], ["H", "2i", 0.3092, 0.9506, 0.5904], ["H", "2i", 0.3769, 0.7224, 0.881], ["H", "2i", 0.5134, 0.8024, 0.5407], ["O", "2i", 0.0224, 0.493, 0.1515], ["O", "2i", 0.2929, 0.2201, 0.6279], ["N", "2i", 0.1392, 0.365, 0.7374]], "relaxed_in": "r²SCAN+rVV10", "starting_structure": "a measured one from the Crystallography Open Database"}, "ground_state": {"method": "r²SCAN+rVV10", "program": "our DFT code", "energy_above_hull_meV_per_atom": 130, "magnetic_order": "none"}, "notes_on_the_results": {"notes": ["What a shell has below the lowest energy that is counted, as in the 2s bands of N, O and F, is left out, so its count can be short. That limit may run through a band here, so the marks and centres of H 1s and N 2p may depend on it.", "The remaining notes are on the crystal's structure and ground state.", "In our tests on crystals of molecules, so narrow a gap in r²SCAN+rVV10 was typically 25 to 40% narrower than HSE06's, which may itself be too narrow."]}, "run_times": {"this_property": ["Our DFT code, r²SCAN+rVV10 single point with density of states (64 atoms, 54 k-points, 364-point k-mesh for the density of states): 94 s on 16 vCPUs (AMD EPYC)."]}}